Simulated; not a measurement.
{"material": "amorphous SiO₂/largely crystalline HfO₂ with an oxide layer of 75% P and 25% In", "family": "dipole layers between amorphous silica and largely crystalline hafnia", "design": {"dopant": "P", "codopant": "In", "share": 25}, "added_cations_1e14_per_cm2": {"In": 1.81, "P": 5.44}, "method": "Learned potentials made this structure. NEP89 quenched the two films, and PET-MAD relaxed them, and then, with every mass set to 25 u, melted the middle of the stack at 5000 K, held it at 3200 K for 4.5 ps, cooled it to 1400 K in 9 ps and then to 100 K, and relaxed it. r²SCAN at 500 eV (PAW, Γ point, dipole correction) then relaxed it for up to 12 steps, towards 0.12 eV/Å. Atoms tagged 0 stayed where the potentials put them, and those tagged 2 moved as one body. The undoped stacks' and crystalline oxides' values were calculated beforehand in the DFT code, with the same PAW files. A threshold shift is the vacuum step of a blank, which is the same stack with a layer of HfO₂, less this stack's. In trials with P alone, no chain of bonds joined the silica to the hafnia in 3 of 16 cells. The shift of such a cell is that of two separate faces with the oxide between them, and not of a bonded gate stack.", "check_against_measurements": "This method missed its check: for six elements, differences between mean shifts were 0.32 V off, where 0.25 was allowed and predicting no change gives 0.44. That supports a large change's direction, and not its size. The other quantities are unchecked. No measured shift was compared for In. No measured shift was compared for P.", "limits": "There is no silicon channel, gate metal or fixed charge, and the layer was put at the interface by hand. The potentials have no explicit long-range electrostatics. PET-MAD's energies favour large dipoles more than r²SCAN's do, so it probably exaggerates differences between layers. The slab's free faces can set its gap. The melt's height is fixed by an assumed volume for each oxide, which the added thickness mostly repeats.", "note": "This is one small glass. Its step scatters from glass to glass by 0.6 to 1.2 V, depending on the layer, so only the mean of many is a prediction. A state's shares are as the DFT code divides it among the atoms, and another division would give other shares.", "zero_of_the_shifts": "The blank only adds HfO₂ to HfO₂, which should shift nothing, yet its vacuum step lies 0.26 ± 0.05 V from that of the stack with no layer, for an unknown cause. So the zero of these shifts is unsure by about that much, and those from the blank were mostly more negative than the measured ones.", "threshold_shift_of_all_cells_V": {"mean": -0.354, "standard_error": 0.098, "cells": 124, "mean_from_the_stack_with_no_layer": -0.081}, "r2SCAN": {"vacuum_step_hafnia_less_silica_eV": -0.342, "slab_gap_eV": 3.283, "highest_filled_state_shares": {"O": 0.95, "Si": 0.0, "Hf": 0.05, "P": 0.0, "In": 0.0}, "lowest_empty_state_shares": {"O": 0.54, "Si": 0.01, "Hf": 0.02, "P": 0.05, "In": 0.38}, "threshold_shift_V": -1.586, "largest_force_left_eV_per_angstrom": 0.11, "dopants": {"In": {"effective_coordination_number": 4.27, "oxygen_bond_angstrom": 2.063, "share_of_its_oxygens_on_Si": 0.0, "share_of_its_oxygens_on_Hf": 0.22}, "P": {"effective_coordination_number": 3.93, "oxygen_bond_angstrom": 1.536, "share_of_its_oxygens_on_Si": 0.13, "share_of_its_oxygens_on_Hf": 0.52}}, "Si_O_Si_bridges": 46, "oxygens_on_one_Si": 4, "O_O_bonds": 0}, "structure_from_the_learned_potentials": {"cell_angstrom": [10.5, 10.5, 30.0], "elements": "O O O O Si O O Si Si Si O O Si O O O O Si Si O O O O O Si Si O Si O O O O O Si Si Si O Si Si Si Si O O O O O O Si O O O O O O O O O O Si Si Si O O Si O O Si O O O Si O O O O O Hf O O Hf O O O O Hf O O O O O O O Hf O Hf O Hf O O Hf O O Hf Hf Hf Hf O Hf Hf O O Hf O O Hf O O O O O O Hf Hf O Hf O O O O O Hf Hf Hf O O Hf O Hf O O Hf O O O O O P O O In O O O O O P P O In O O O P P O O O O P O", "tags": "10110100000110001001000101100101011111111000110110010101111011101001000121111222212212211111221112221112111221121212212121112112121222221221122211111111111111111111111111", "positions_angstrom": [[1.642, 6.602, 10.614], [8.428, 9.501, 7.409], [1.3, 2.472, 9.567], [9.06, 3.097, 14.02], [6.46, 1.243, 5.933], [8.485, 7.284, 11.816], [7.334, 5.438, 5.65], [0.918, 10.482, 6.447], [5.293, 10.36, 8.178], [8.407, 6.592, 6.108], [3.147, 2.494, 6.016], [1.681, 3.669, 11.916], [7.043, 7.862, 11.25], [2.041, 4.934, 5.986], [6.105, 4.55, 7.9], [6.341, 0.931, 7.525], [5.314, 0.151, 9.751], [0.314, 2.493, 8.26], [7.405, 8.448, 8.105], [1.959, 9.705, 10.006], [0.814, 1.424, 7.169], [8.409, 8.034, 5.278], [5.873, 8.886, 7.716], [4.57, 5.269, 10.017], [0.693, 5.272, 6.854], [5.321, 10.233, 12.532], [5.67, 1.246, 12.031], [3.574, 0.929, 6.061], [9.287, 2.164, 8.653], [5.352, 2.793, 9.773], [3.861, 0.274, 7.537], [3.812, 9.991, 12.056], [2.281, 0.068, 5.549], [0.546, 9.454, 9.225], [2.187, 7.247, 11.994], [2.435, 4.603, 13.06], [4.017, 4.815, 12.539], [0.482, 6.555, 9.53], [9.144, 1.391, 10.07], [9.067, 5.788, 11.64], [2.279, 10.032, 11.576], [7.872, 6.982, 7.6], [10.147, 10.115, 5.498], [5.003, 0.852, 5.263], [6.404, 9.145, 11.996], [10.335, 8.025, 9.476], [0.218, 3.897, 7.518], [5.987, 1.472, 10.456], [1.702, 1.018, 11.859], [9.927, 5.966, 6.083], [1.153, 6.205, 8.081], [6.141, 6.541, 11.522], [7.592, 0.254, 5.272], [1.622, 8.732, 12.341], [3.555, 4.084, 8.026], [7.586, 1.322, 10.368], [3.78, 7.286, 11.699], [9.958, 5.348, 13.006], [1.062, 2.368, 11.196], [6.264, 4.364, 6.268], [4.638, 5.924, 11.486], [9.942, 10.491, 9.823], [9.806, 5.583, 10.215], [4.898, 4.13, 8.94], [9.926, 2.194, 11.27], [6.743, 2.852, 5.818], [3.355, 4.049, 6.401], [2.069, 3.979, 14.477], [0.94, 9.397, 7.651], [4.732, 4.597, 5.712], [8.635, 9.6, 5.8], [7.351, 8.326, 9.726], [4.624, 9.545, 22.922], [6.164, 8.581, 18.967], [10.095, 7.933, 17.05], [8.662, 4.178, 21.064], [9.927, 3.979, 19.098], [7.393, 0.798, 24.682], [2.095, 9.543, 22.716], [0.853, 2.545, 24.304], [7.393, 7.801, 24.693], [4.904, 7.284, 17.225], [7.393, 4.294, 24.688], [4.95, 4.299, 24.73], [5.232, 10.338, 18.436], [4.95, 7.793, 24.733], [4.628, 2.547, 22.917], [8.652, 7.567, 20.972], [8.621, 0.93, 21.078], [1.329, 7.425, 19.226], [3.467, 9.392, 18.76], [5.916, 1.059, 19.811], [6.098, 2.546, 24.31], [9.872, 9.544, 22.925], [2.123, 3.781, 16.442], [3.403, 4.351, 21.089], [4.674, 4.447, 19.328], [4.951, 0.797, 24.733], [7.344, 6.054, 22.732], [6.097, 9.545, 24.314], [3.111, 7.874, 21.159], [8.444, 2.486, 18.989], [9.59, 0.639, 19.342], [0.848, 6.046, 24.306], [2.167, 2.707, 20.484], [2.225, 9.518, 20.437], [0.448, 2.162, 19.739], [3.51, 7.795, 23.201], [6.092, 6.046, 24.314], [0.309, 3.963, 17.374], [7.443, 7.166, 17.3], [8.757, 7.797, 23.215], [5.412, 10.186, 14.174], [7.343, 9.547, 22.728], [7.644, 5.828, 20.597], [4.627, 6.047, 22.914], [10.205, 4.299, 24.735], [3.588, 6.117, 19.225], [2.146, 7.798, 24.68], [6.14, 4.14, 20.641], [9.873, 6.049, 22.92], [2.182, 6.094, 20.635], [7.21, 2.352, 20.596], [2.947, 0.841, 20.919], [3.513, 4.296, 23.198], [3.11, 3.228, 18.777], [7.839, 0.047, 14.803], [2.1, 2.548, 22.716], [2.463, 5.677, 16.85], [2.146, 4.292, 24.673], [2.892, 7.326, 17.695], [3.515, 0.796, 23.199], [8.761, 4.297, 23.213], [10.206, 0.797, 24.733], [9.876, 2.549, 22.921], [0.852, 9.543, 24.306], [0.233, 9.558, 20.284], [8.763, 0.796, 23.21], [2.146, 0.793, 24.67], [0.926, 4.572, 20.338], [9.719, 7.994, 19.258], [2.097, 6.052, 22.72], [10.204, 7.794, 24.737], [7.348, 2.551, 22.727], [4.763, 1.391, 17.247], [9.087, 5.884, 19.102], [5.278, 2.729, 16.713], [7.961, 4.616, 12.209], [0.91, 0.075, 18.058], [8.447, 7.187, 15.517], [8.106, 5.291, 14.745], [4.128, 3.437, 16.04], [0.293, 10.05, 15.652], [6.177, 6.134, 19.11], [1.901, 6.153, 13.127], [6.168, 7.335, 18.09], [0.593, 0.708, 16.726], [1.924, 8.283, 16.121], [8.307, 1.893, 15.521], [6.155, 9.848, 16.56], [10.268, 7.836, 14.659], [8.704, 9.538, 18.651], [6.589, 9.709, 15.116], [0.442, 8.467, 15.872], [5.803, 3.592, 17.884], [9.672, 1.329, 16.95], [6.899, 8.269, 14.71], [1.578, 1.675, 16.16], [8.746, 4.516, 13.606], [6.43, 2.553, 15.718]]}, "structure_after_r2SCAN": {"cell_angstrom": [10.5, 10.5, 30.0], "elements": "O O O O Si O O Si Si Si O O Si O O O O Si Si O O O O O Si Si O Si O O O O O Si Si Si O Si Si Si Si O O O O O O Si O O O O O O O O O O Si Si Si O O Si O O Si O O O Si O O O O O Hf O O Hf O O O O Hf O O O O O O O Hf O Hf O Hf O O Hf O O Hf Hf Hf Hf O Hf Hf O O Hf O O Hf O O O O O O Hf Hf O Hf O O O O O Hf Hf Hf O O Hf O Hf O O Hf O O O O O P O O In O O O O O P P O In O O O P P O O O O P O", "tags": "10110100000110001001000101100101011111111000110110010101111011101001000121111222212212211111221112221112111221121212212121112112121222221221122211111111111111111111111111", "positions_angstrom": [[1.631, 6.588, 10.626], [8.428, 9.501, 7.409], [1.322, 2.449, 9.538], [9.241, 3.063, 13.892], [6.46, 1.243, 5.933], [8.528, 7.28, 11.789], [7.334, 5.438, 5.65], [0.918, 10.482, 6.447], [5.293, 10.36, 8.178], [8.407, 6.592, 6.108], [3.147, 2.494, 6.016], [1.753, 3.68, 11.819], [7.087, 7.868, 11.234], [2.041, 4.934, 5.986], [6.105, 4.55, 7.9], [6.341, 0.931, 7.525], [5.317, 0.167, 9.745], [0.314, 2.493, 8.26], [7.405, 8.448, 8.105], [1.982, 9.703, 10.006], [0.814, 1.424, 7.169], [8.409, 8.034, 5.278], [5.873, 8.886, 7.716], [4.597, 5.315, 9.963], [0.693, 5.272, 6.854], [5.361, 10.227, 12.528], [5.694, 1.244, 12.03], [3.574, 0.929, 6.061], [9.287, 2.164, 8.653], [5.354, 2.806, 9.785], [3.861, 0.274, 7.537], [3.844, 9.991, 12.071], [2.281, 0.068, 5.549], [0.565, 9.461, 9.232], [2.227, 7.232, 11.986], [2.527, 4.571, 12.984], [4.101, 4.805, 12.468], [0.49, 6.562, 9.523], [9.158, 1.392, 10.071], [9.093, 5.781, 11.58], [2.315, 10.027, 11.577], [7.872, 6.982, 7.6], [10.147, 10.115, 5.498], [5.003, 0.852, 5.263], [6.43, 9.15, 11.95], [10.356, 8.034, 9.483], [0.218, 3.897, 7.518], [6.0, 1.479, 10.457], [1.736, 1.016, 11.84], [9.927, 5.966, 6.083], [1.153, 6.205, 8.081], [6.189, 6.542, 11.487], [7.592, 0.254, 5.272], [1.671, 8.72, 12.333], [3.555, 4.084, 8.026], [7.599, 1.323, 10.366], [3.81, 7.292, 11.64], [10.047, 5.333, 12.89], [1.102, 2.362, 11.168], [6.264, 4.364, 6.268], [4.684, 5.941, 11.441], [9.954, 10.493, 9.815], [9.794, 5.58, 10.138], [4.898, 4.13, 8.94], [9.965, 2.197, 11.249], [6.743, 2.852, 5.818], [3.355, 4.049, 6.401], [2.196, 3.872, 14.359], [0.94, 9.397, 7.651], [4.732, 4.597, 5.712], [8.635, 9.6, 5.8], [7.391, 8.346, 9.717], [4.97, 9.43, 22.705], [6.401, 8.518, 18.812], [10.356, 7.859, 16.84], [8.979, 4.064, 20.85], [10.226, 3.87, 18.945], [7.738, 0.684, 24.465], [2.44, 9.429, 22.499], [1.198, 2.431, 24.087], [7.738, 7.686, 24.476], [5.181, 7.211, 17.037], [7.738, 4.179, 24.471], [5.295, 4.185, 24.513], [5.487, 10.273, 18.257], [5.295, 7.679, 24.516], [4.974, 2.433, 22.7], [8.984, 7.451, 20.766], [8.943, 0.825, 20.86], [1.626, 7.305, 19.022], [3.733, 9.294, 18.545], [6.203, 0.997, 19.604], [6.443, 2.431, 24.094], [10.217, 9.43, 22.708], [2.375, 3.676, 16.319], [3.742, 4.24, 20.864], [4.986, 4.357, 19.12], [5.296, 0.683, 24.516], [7.689, 5.939, 22.516], [6.442, 9.43, 24.097], [3.444, 7.749, 20.935], [8.749, 2.377, 18.774], [9.903, 0.536, 19.127], [1.193, 5.931, 24.09], [2.486, 2.591, 20.274], [2.547, 9.402, 20.251], [0.771, 2.043, 19.536], [3.855, 7.681, 22.985], [6.438, 5.932, 24.097], [0.576, 3.832, 17.21], [7.715, 7.126, 17.164], [9.102, 7.683, 22.998], [5.528, 10.133, 14.157], [7.688, 9.432, 22.512], [7.954, 5.72, 20.386], [4.972, 5.933, 22.697], [10.55, 4.185, 24.518], [3.865, 5.996, 18.978], [2.492, 7.684, 24.463], [6.472, 4.034, 20.405], [10.218, 5.934, 22.704], [2.501, 5.98, 20.418], [7.534, 2.247, 20.398], [3.284, 0.73, 20.686], [3.858, 4.182, 22.982], [3.391, 3.15, 18.544], [8.014, 0.034, 14.534], [2.445, 2.434, 22.499], [2.715, 5.583, 16.642], [2.492, 4.178, 24.456], [3.156, 7.232, 17.478], [3.86, 0.681, 22.982], [9.106, 4.183, 22.996], [10.551, 0.682, 24.516], [10.221, 2.435, 22.704], [1.197, 9.429, 24.089], [0.561, 9.459, 20.057], [9.108, 0.682, 22.994], [2.491, 0.679, 24.453], [1.247, 4.448, 20.16], [10.018, 7.901, 19.062], [2.442, 5.938, 22.503], [10.549, 7.679, 24.52], [7.694, 2.437, 22.51], [5.013, 1.311, 17.038], [9.374, 5.767, 18.899], [5.515, 2.647, 16.486], [8.023, 4.593, 12.159], [1.2, -0.047, 17.803], [8.654, 7.155, 15.361], [8.266, 5.228, 14.688], [4.369, 3.357, 15.817], [0.569, 9.948, 15.404], [6.438, 6.07, 18.944], [2.002, 6.12, 13.113], [6.423, 7.278, 17.932], [0.865, 0.596, 16.485], [2.17, 8.151, 15.872], [8.535, 1.818, 15.394], [6.518, 9.819, 16.446], [10.466, 7.754, 14.449], [8.988, 9.435, 18.479], [6.815, 9.677, 14.966], [0.692, 8.365, 15.641], [6.073, 3.51, 17.639], [9.939, 1.195, 16.735], [7.103, 8.236, 14.552], [1.836, 1.571, 15.917], [8.868, 4.473, 13.522], [6.649, 2.465, 15.47]]}, "run_times": ["melt and quench of 2 cells with the learned potential PET-MAD, 64 runs (170 atoms): 2,141 to 4,055 s each on 4 vCPUs (AMD EPYC, Intel Xeon).", "r²SCAN relaxation, 128 runs (170 atoms): 120 to 1,456 s each on 16 vCPUs (AMD EPYC, Intel Xeon).", "HSE06 single point, 4 runs (170 atoms): 403 to 1,291 s each on 16 vCPUs (AMD EPYC, Intel Xeon)."]}